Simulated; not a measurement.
{"formula": "ScAl3", "space_group": "Pm-3m", "property": "the elastic constants, and the bulk, shear and Young's moduli", "method": {"name": "small strains, starting from the crystal as relaxed in revPBE+D3", "program": "our DFT code", "run_in": "revPBE+D3", "as_run": ["Our DFT code strained the relaxed crystal, in revPBE+D3."], "in_general": "The cell is strained slightly along each independent direction, its atoms are relaxed, and the elastic constants are read from the stresses, in the ground state's own method and magnetic order. The moduli are Hill's means for a dense polycrystal at 0 K. They say how a perfect crystal gives at first, and nothing of when it yields or breaks. Our DFT code, VASP or ABINIT gives the forces and stresses, and our own scripts fit the constants to them. Outside our DFT code they also relax the atoms, and they correct VASP's stress for its cutoff."}, "notes": ["Our DFT code strained the relaxed crystal, in revPBE+D3."], "structure": {"cell": {"a": 4.023}, "sites": [["Sc", "1a", 0, 0, 0], ["Al", "3c", 0, 0.5, 0.5]], "relaxed_in": "revPBE+D3", "starting_structure": "a calculated one from the Materials Project"}, "values": {"bulk_modulus_in_GPa": 98, "shear_modulus_in_GPa": 86, "Young's_modulus_in_GPa": 200}, "notes_on_the_results": {"notes": ["Elastic constants in GPa (atoms relaxed under strains of about 2%): C₁₁ = 206, C₁₂ = 43.9, C₄₄ = 89.5.", "A polycrystal, by Hill's mean: bulk modulus 98.0 GPa, shear modulus 86.0 GPa, Young's modulus 200 GPa, Poisson's ratio 0.16."]}, "run_times": {"this_calculation": ["Our DFT code, revPBE+D3 relaxation in a fixed cell for the elastic constants, 2 runs (4 atoms, 18×18×18 k-mesh, 1 step): 3 to 5 s each on 16 vCPUs."]}}